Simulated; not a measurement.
{"material": "amorphous SiO₂/largely crystalline HfO₂ with an oxide layer of 75% Ga and 25% Eu", "family": "dipole layers between amorphous silica and largely crystalline hafnia", "design": {"dopant": "Eu", "codopant": "Ga", "share": 75}, "added_cations_1e14_per_cm2": {"Eu": 1.81, "Ga": 5.44}, "method": "Learned potentials made this structure. NEP89 quenched the two films, and PET-MAD relaxed them, and then, with every mass set to 25 u, melted the middle of the stack at 5000 K, held it at 3200 K for 4.5 ps, cooled it to 1400 K in 9 ps and then to 100 K, and relaxed it. r²SCAN in VASP at 420 eV (PAW, Γ point, dipole correction) then relaxed it for up to 12 steps, towards 0.12 eV/Å. Atoms tagged 0 stayed where the potentials put them, and those tagged 2 moved as one body. A threshold shift is the vacuum step of a blank, which is the same stack with a layer of HfO₂, less this stack's. The learned potential is poor for open 4f shells, so it melted Y in place of Eu, and only the DFT relaxation tells the two apart. There Eu is trivalent, with its 4f electrons held in the core, so their levels are left out of the gap. Our DFT code has no PAW file of Eu, Gd or Yb with 4f in the core, so VASP calculated these cells. The undoped ones are our DFT code's.", "check_against_measurements": "This method missed its check: for six elements, differences between mean shifts were 0.32 V off, where 0.25 was allowed and predicting no change gives 0.44. That supports a large change's direction, and not its size. The other quantities are unchecked. No measured shift was compared for Eu. No measured shift was compared for Ga.", "limits": "There is no silicon channel, gate metal or fixed charge, and the layer was put at the interface by hand. The potentials have no explicit long-range electrostatics. PET-MAD's energies favour large dipoles more than r²SCAN's do, so it probably exaggerates differences between layers. The slab's free faces can set its gap. The melt's height is fixed by an assumed volume for each oxide, which the added thickness mostly repeats.", "note": "This is one small glass. Its step scatters from glass to glass by 0.6 to 1.2 V, depending on the layer, so only the mean of many is a prediction. A state's shares are of its weight inside VASP's PAW spheres, and another division would give other shares.", "zero_of_the_shifts": "The blank only adds HfO₂ to HfO₂, which should shift nothing, yet its vacuum step lies 0.26 ± 0.05 V from that of the stack with no layer, for an unknown cause. So the zero of these shifts is unsure by about that much, and those from the blank were mostly more negative than the measured ones. This layer's mean shift is negative from the blank and positive from the stack with no layer, so the calculation doesn't show which way it moves a threshold.", "threshold_shift_of_all_cells_V": {"mean": -0.096, "standard_error": 0.076, "cells": 128, "mean_from_the_stack_with_no_layer": 0.169}, "r2SCAN": {"vacuum_step_hafnia_less_silica_eV": -2.381, "slab_gap_eV": 3.692, "highest_filled_state_shares": {"Si": 0.0, "O": 0.96, "Hf": 0.02, "Ga": 0.02, "Eu": 0.0}, "lowest_empty_state_shares": {"Si": 0.01, "O": 0.18, "Hf": 0.71, "Ga": 0.07, "Eu": 0.02}, "threshold_shift_V": 1.008, "largest_force_left_eV_per_angstrom": 0.356, "dopants": {"Eu": {"effective_coordination_number": 5.71, "oxygen_bond_angstrom": 2.387, "share_of_its_oxygens_on_Si": 0.38, "share_of_its_oxygens_on_Hf": 0.38}, "Ga": {"effective_coordination_number": 4.11, "oxygen_bond_angstrom": 1.887, "share_of_its_oxygens_on_Si": 0.5, "share_of_its_oxygens_on_Hf": 0.35}}, "Si_O_Si_bridges": 42, "oxygens_on_one_Si": 12, "O_O_bonds": 0}, "structure_from_the_learned_potentials": {"cell_angstrom": [10.5, 10.5, 29.0], "elements": "Si Si Si O Si O Si O O O O Si Si Si Si O O Si O Si Si O O Si O Si O O Si O O Si O Si O Si Si O Si Si Si O O O O O O O O Si O O O O Si O O O O O O O O O O O O O O O O O O Hf Hf O O O O O O O O O Hf O O O O O O O O Hf O O O Hf O Hf O O Hf O Hf Hf Hf O O O Hf O O Hf Hf O O Hf O O Hf Hf O O O Hf Hf O O Hf Hf O Hf O O O O Hf Hf O O Hf O O O O Ga O O O Eu Ga Eu O Ga O Ga Ga O O O O O Ga", "tags": "10111100011101110101110110100110100001000111000001010100100100000101011121111211211122212221211122121122112222222211222211212111121121211212122111111111111111111111", "positions_angstrom": [[2.106, 8.831, 11.178], [4.583, 10.281, 6.27], [4.296, 7.148, 10.555], [8.763, 2.178, 12.133], [9.513, 10.489, 16.11], [6.293, 2.498, 11.279], [7.96, 3.932, 8.656], [3.571, 0.845, 5.512], [2.392, 4.998, 7.774], [2.077, 2.049, 14.233], [5.706, 6.96, 9.781], [8.866, 8.66, 12.141], [2.43, 1.911, 6.029], [2.289, 1.15, 11.265], [4.805, 2.842, 10.718], [2.722, 0.702, 9.782], [4.439, 0.126, 7.873], [3.999, 5.089, 12.469], [9.932, 1.533, 7.528], [7.709, 3.304, 11.592], [9.709, 1.098, 11.365], [4.457, 6.651, 12.12], [4.771, 2.489, 9.05], [1.877, 0.65, 15.063], [4.906, 4.742, 13.779], [3.667, 1.329, 8.674], [3.151, 6.285, 9.833], [2.744, 3.464, 5.6], [8.448, 7.494, 6.827], [3.654, 8.632, 10.625], [2.21, 10.235, 12.01], [3.612, 7.319, 6.557], [2.466, 4.676, 12.767], [7.721, 10.218, 6.088], [0.664, 5.128, 5.908], [2.115, 6.365, 8.605], [6.062, 6.389, 8.295], [6.844, 6.593, 18.747], [2.249, 4.91, 6.149], [8.604, 1.15, 8.382], [9.87, 1.815, 5.924], [4.54, 4.382, 11.088], [9.212, 7.854, 10.743], [8.289, 3.922, 10.216], [9.361, 3.34, 5.587], [0.924, 1.578, 5.459], [7.606, 2.42, 8.197], [9.434, 7.773, 8.104], [8.337, 8.736, 5.786], [10.28, 7.753, 9.52], [4.711, 6.505, 7.435], [3.595, 2.098, 11.592], [7.852, 10.403, 7.701], [9.577, 10.152, 12.063], [9.651, 4.77, 6.33], [9.295, 4.494, 7.903], [0.644, 6.392, 9.28], [6.132, 10.405, 5.743], [3.072, 6.178, 5.501], [7.608, 4.549, 12.57], [4.128, 8.732, 5.971], [7.008, 7.414, 7.52], [8.808, 6.131, 5.996], [6.715, 4.896, 8.285], [2.352, 7.602, 7.566], [3.216, 0.679, 16.012], [8.712, 0.802, 5.345], [9.673, 7.982, 13.414], [2.51, 1.845, 7.656], [9.086, 0.896, 9.88], [7.317, 8.65, 12.517], [0.748, 1.712, 11.338], [8.601, 1.657, 23.582], [5.548, 5.139, 18.253], [8.748, 10.359, 19.548], [6.56, 3.147, 14.845], [4.336, 3.308, 17.941], [8.57, 3.408, 21.627], [5.136, 5.221, 16.311], [0.523, 6.784, 15.208], [0.916, 8.643, 23.655], [7.368, 1.4, 19.549], [4.309, 6.93, 18.021], [4.404, 5.071, 19.908], [4.725, 5.145, 22.112], [8.604, 8.65, 23.591], [8.568, 10.396, 21.635], [1.633, 3.525, 17.779], [5.845, 3.399, 21.815], [3.355, 1.65, 23.594], [8.573, 6.907, 21.626], [5.737, 0.028, 14.376], [0.6, 6.902, 21.826], [2.899, 3.476, 19.482], [4.415, 1.713, 20.039], [9.336, 5.168, 19.968], [3.356, 8.64, 23.582], [7.314, 6.898, 23.208], [2.625, 4.639, 15.536], [9.981, 5.154, 22.113], [2.01, 1.422, 19.2], [9.495, 6.368, 17.472], [7.309, 3.403, 23.208], [3.321, 6.879, 21.634], [8.8, 6.98, 19.213], [3.195, 10.279, 19.587], [9.981, 8.648, 22.125], [3.315, 10.402, 21.637], [3.316, 3.39, 21.628], [3.354, 5.136, 23.588], [9.981, 1.651, 22.12], [0.914, 1.651, 23.65], [0.911, 5.151, 23.646], [7.312, 10.4, 23.216], [5.725, 8.426, 18.349], [2.057, 8.725, 19.321], [0.593, 3.401, 21.829], [2.065, 10.397, 23.225], [6.165, 8.646, 23.639], [0.594, 10.398, 21.842], [8.583, 3.335, 19.502], [3.441, 6.383, 16.106], [6.16, 5.15, 23.637], [5.867, 1.439, 16.541], [8.601, 5.158, 23.578], [0.478, 5.104, 16.791], [5.72, 1.808, 18.518], [5.721, 8.738, 16.375], [7.54, 8.978, 18.875], [2.064, 6.893, 23.218], [2.764, 6.833, 19.461], [9.917, 1.717, 19.893], [4.724, 1.65, 22.117], [9.801, 8.637, 19.978], [6.162, 1.656, 23.641], [9.638, 3.428, 17.82], [9.297, 8.927, 16.015], [4.732, 8.644, 22.115], [0.46, 1.92, 17.981], [5.84, 10.4, 21.831], [0.561, 0.83, 16.142], [2.065, 3.397, 23.216], [5.846, 6.895, 21.817], [6.846, 3.657, 18.569], [8.637, 0.871, 15.123], [7.441, 6.524, 14.799], [1.543, 3.875, 14.132], [4.747, 10.368, 18.208], [1.954, 6.391, 17.545], [1.718, 7.708, 12.257], [5.864, 8.228, 14.044], [6.82, 4.85, 14.141], [4.379, 3.21, 15.546], [4.569, 8.62, 20.035], [9.17, 7.281, 15.137], [0.062, 4.09, 15.141], [4.862, 10.362, 16.069], [1.052, 8.049, 13.892], [0.982, 8.832, 9.953], [3.77, 7.674, 14.745], [1.483, 9.726, 14.496], [1.852, 5.117, 19.897], [9.353, 0.434, 17.7], [6.944, 1.363, 14.892]]}, "structure_after_r2SCAN": {"cell_angstrom": [10.5, 10.5, 29.0], "elements": "Si Si Si O Si O Si O O O O Si Si Si Si O O Si O Si Si O O Si O Si O O Si O O Si O Si O Si Si O Si Si Si O O O O O O O O Si O O O O Si O O O O O O O O O O O O O O O O O O Hf Hf O O O O O O O O O Hf O O O O O O O O Hf O O O Hf O Hf O O Hf O Hf Hf Hf O O O Hf O O Hf Hf O O Hf O O Hf Hf O O O Hf Hf O O Hf Hf O Hf O O O O Hf Hf O O Hf O O O O Ga O O O Eu Ga Eu O Ga O Ga Ga O O O O O Ga", "tags": "10111100011101110101110110100110100001000111000001010100100100000101011121111211211122212221211122121122112222222211222211212111121121211212122111111111111111111111", "positions_angstrom": [[2.118, 8.791, 11.164], [4.583, 10.281, 6.27], [4.296, 7.121, 10.55], [8.774, 2.099, 12.123], [9.503, 10.234, 16.082], [6.299, 2.436, 11.268], [7.96, 3.932, 8.656], [3.571, 0.845, 5.512], [2.392, 4.998, 7.774], [2.031, 1.925, 14.241], [5.714, 6.928, 9.799], [8.985, 8.563, 12.158], [2.43, 1.911, 6.029], [2.305, 1.103, 11.266], [4.815, 2.801, 10.721], [2.732, 0.681, 9.779], [4.439, 0.126, 7.873], [3.973, 5.039, 12.494], [9.932, 1.533, 7.528], [7.72, 3.223, 11.586], [9.724, 1.022, 11.359], [4.456, 6.614, 12.134], [4.771, 2.489, 9.05], [1.828, 0.488, 15.023], [4.87, 4.728, 13.824], [3.667, 1.329, 8.674], [3.156, 6.253, 9.836], [2.744, 3.464, 5.6], [8.448, 7.494, 6.827], [3.681, 8.612, 10.611], [2.26, 10.186, 12.013], [3.612, 7.319, 6.557], [2.443, 4.614, 12.798], [7.721, 10.218, 6.088], [0.664, 5.128, 5.908], [2.115, 6.365, 8.605], [6.062, 6.389, 8.295], [6.685, 6.286, 18.76], [2.249, 4.91, 6.149], [8.604, 1.15, 8.382], [9.87, 1.815, 5.924], [4.547, 4.338, 11.13], [9.229, 7.82, 10.72], [8.28, 3.892, 10.225], [9.361, 3.34, 5.587], [0.924, 1.578, 5.459], [7.606, 2.42, 8.197], [9.434, 7.773, 8.104], [8.337, 8.736, 5.786], [10.293, 7.751, 9.501], [4.711, 6.505, 7.435], [3.614, 2.048, 11.609], [7.852, 10.403, 7.701], [9.616, 10.083, 12.077], [9.651, 4.77, 6.33], [9.295, 4.494, 7.903], [0.651, 6.388, 9.279], [6.132, 10.405, 5.743], [3.072, 6.178, 5.501], [7.592, 4.424, 12.617], [4.128, 8.732, 5.971], [7.008, 7.414, 7.52], [8.808, 6.131, 5.996], [6.715, 4.896, 8.285], [2.352, 7.602, 7.566], [3.222, 0.538, 15.905], [8.712, 0.802, 5.345], [9.818, 7.793, 13.336], [2.51, 1.845, 7.656], [9.099, 0.847, 9.873], [7.432, 8.53, 12.586], [0.76, 1.646, 11.355], [8.414, 1.291, 23.571], [5.404, 4.813, 18.293], [8.601, 10.007, 19.507], [6.414, 2.88, 14.803], [4.208, 2.977, 17.951], [8.384, 3.042, 21.617], [5.029, 4.958, 16.366], [0.472, 6.5, 15.24], [0.73, 8.277, 23.645], [7.248, 1.048, 19.505], [4.169, 6.58, 18.121], [4.232, 4.713, 19.931], [4.538, 4.78, 22.101], [8.418, 8.284, 23.581], [8.381, 10.031, 21.625], [1.502, 3.215, 17.775], [5.658, 3.033, 21.805], [3.168, 1.284, 23.583], [8.387, 6.542, 21.616], [5.748, -0.302, 14.414], [0.414, 6.536, 21.816], [2.751, 3.127, 19.468], [4.286, 1.325, 20.044], [9.154, 4.799, 20.002], [3.17, 8.275, 23.571], [7.128, 6.533, 23.198], [2.507, 4.437, 15.574], [9.794, 4.788, 22.102], [1.887, 1.093, 19.202], [9.438, 6.021, 17.59], [7.123, 3.037, 23.197], [3.135, 6.513, 21.623], [8.631, 6.61, 19.243], [3.061, 9.938, 19.576], [9.794, 8.283, 22.114], [3.129, 10.036, 21.626], [3.13, 3.024, 21.618], [3.168, 4.771, 23.577], [9.795, 1.285, 22.11], [0.727, 1.286, 23.64], [0.725, 4.786, 23.635], [7.126, 10.035, 23.205], [5.557, 8.096, 18.324], [1.948, 8.363, 19.383], [0.406, 3.035, 21.819], [1.879, 10.031, 23.215], [5.979, 8.281, 23.629], [0.408, 10.033, 21.831], [8.44, 2.974, 19.494], [3.335, 6.142, 16.17], [5.973, 4.784, 23.627], [5.869, 1.089, 16.586], [8.415, 4.792, 23.568], [0.384, 4.844, 16.757], [5.588, 1.494, 18.532], [5.301, 8.274, 16.319], [7.384, 8.706, 18.724], [1.878, 6.527, 23.208], [2.605, 6.458, 19.489], [9.77, 1.363, 19.907], [4.538, 1.285, 22.107], [9.589, 8.275, 19.997], [5.976, 1.29, 23.63], [9.488, 3.07, 17.832], [9.222, 8.692, 15.904], [4.546, 8.279, 22.105], [0.336, 1.613, 18.002], [5.653, 10.034, 21.821], [0.535, 0.609, 16.146], [1.878, 3.031, 23.206], [5.66, 6.53, 21.806], [6.686, 3.329, 18.633], [8.619, 0.717, 15.194], [7.428, 6.332, 14.759], [1.455, 3.751, 14.093], [4.579, 10.038, 18.156], [1.861, 6.075, 17.566], [1.762, 7.623, 12.186], [5.842, 7.935, 13.86], [6.766, 4.621, 14.184], [4.208, 2.901, 15.513], [4.487, 8.346, 20.035], [9.199, 7.086, 14.944], [-0.049, 3.868, 15.096], [4.783, 10.06, 16.058], [1.394, 7.761, 13.971], [0.993, 8.838, 9.938], [3.186, 7.385, 14.705], [1.427, 9.578, 14.448], [1.692, 4.751, 19.898], [9.373, 0.045, 17.717], [6.901, 1.111, 14.919]]}, "run_times": ["melt and quench of 2 cells with the learned potential PET-MAD, 64 runs (164 atoms): 3,142 to 5,667 s each on 4 vCPUs (AMD EPYC).", "r²SCAN relaxation in VASP, 128 runs (164 atoms): 1,102 to 7,473 s each on 16 vCPUs (AMD EPYC, Intel Xeon).", "HSE06 single point in VASP, 4 runs (164 atoms): 1,458 to 1,995 s each on 16 vCPUs (AMD EPYC, Intel Xeon)."]}